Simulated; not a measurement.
{"formula": "Y3ZrIr8", "space_group": "R3m", "property": "orbital make-up of the electronic states", "method": {"name": "r²SCAN, with Löwdin's projections of the states", "program": "our DFT code", "known_error": "In our tests on 61 crystals, our DFT code and VASP agreed within 0.05 eV on a centre and 1 point on a share nine times in ten, but another choice of orbitals often changes a share by 10 to 60% of itself, and typically moves a centre by 0.1 eV, or by 0.3 for an early metal's d and 0.7 for a metal's p."}, "notes": ["Our DFT code projects the states on free atoms' orbitals, made orthogonal by Löwdin's method, and our own script averages over energy, so counts and shares are approximate.", "A shell's centre is the mean energy of the middle 80% of its filled states, over all its element's atoms, and its marks are the means around their 10% and 90% points. Its count includes its share of the bonds, so a formally empty shell has one too.", "Energies are from the Fermi level, and states are counted down to −12 eV, or −17 for Y 4d and Zr 4d. A shell may have gaps between its marks, so its centre is a mean and needn't be a level. Weight in a distant band can pull a mark far out, and the centre too.", "Densities of states are of both spins, and are converged to about 5%, except beside narrow peaks and in dips. Those at the Fermi level are averaged over about 0.1 eV, so beside a steep edge they take in its tail.", "The rest of the states lies in shells that aren't named, such as most elements' outer s, or in no orbital, as between the atoms. Most metals' empty p shells aren't projected on, so their neighbours' counts and shares take in part of that weight.", "The d shell of Y is wide enough to take in part of the neighbours' states, so its weight in the filled states and at the Fermi level can be too high.", "These states are calculated without spin–orbit coupling, which would split Ir 5d."], "values": {"filled_shells": {"Y 4d": {"electrons_per_atom": 2.2, "centre_eV": -3.09, "lower_mark_eV": -5.8, "upper_mark_eV": -0.8}, "Zr 4d": {"electrons_per_atom": 2.9, "centre_eV": -2.8, "lower_mark_eV": -5.5, "upper_mark_eV": -0.5}, "Ir 5d": {"electrons_per_atom": 7.9, "centre_eV": -3.25, "lower_mark_eV": -5.6, "upper_mark_eV": -0.8}}, "states_at_the_fermi_level_per_eV_per_atom": 0.47, "mean_states_per_eV_per_atom_in_ranges_from_the_fermi_level": {"−1.5 to 0 eV": 0.98, "−0.3 to 0 eV": 0.5, "0 to 0.3 eV": 0.64, "0 to 1.5 eV": 0.75}, "shares_at_the_fermi_level_percent": {"Ir 5d": 60, "Y 4d": 17, "Zr 4d": 9, "the rest": 13}, "states_at_the_fermi_level_per_eV_per_atom_of_its_element": {"Y 4d": 0.33, "Zr 4d": 0.53, "Ir 5d": 0.43}}, "structure": {"cell": {"a": 5.302, "c": 25.985}, "sites": [["Y", "3a", 0, 0, 0], ["Y", "3a", 0, 0, 0.1254], ["Y", "3a", 0, 0, 0.5006], ["Zr", "3a", 0, 0, 0.625], ["Ir", "3a", 0, 0, 0.3128], ["Ir", "3a", 0, 0, 0.8127], ["Ir", "9b", 0.1657, 0.8343, 0.8974], ["Ir", "9b", 0.1675, 0.8325, 0.3948]], "relaxed_in": "r²SCAN", "starting_structure": "a calculated one from the Alexandria database"}, "ground_state": {"method": "r²SCAN", "program": "our DFT code", "energy_above_hull_meV_per_atom": 38, "magnetic_order": "none"}, "notes_on_the_results": {"notes": ["Within 1.5 eV of the Fermi level the density of states, per eV and atom and averaged over about 0.1 eV, is highest (1.40) at −1.25 eV. Within 1.5 eV of the Fermi level it is lowest (0.37) at −0.10 eV."]}, "run_times": {"this_property": ["Our DFT code, r²SCAN single point with density of states (12 atoms, 8×8×8 k-mesh, 15×15×15 k-mesh for the density of states): 2.5 min on 16 vCPUs (Intel Xeon)."]}}